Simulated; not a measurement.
{"formula": "CaRhIn2", "space_group": "Cmcm", "property": "Bader charges", "method": {"name": "r²SCAN, with Bader's analysis of the density", "program": "our DFT code", "known_error": "In our tests on over 100 crystals, our DFT code's and VASP's mean charges of an element differed by 0.01 e in the median, and by about 0.3 e at most, in perchlorates, where our DFT code's match a calculation with all the electrons."}, "notes": ["A Bader charge is not an oxidation state: in a salt it's usually smaller, and in an alloy it also counts how the atoms share the space.", "Our own script averages the atoms' charges, and gives any maximum of the density on a bond between two like atoms of a non-metal or metalloid to those atoms.", "Electrons between the atoms, as in an electride, count as an atom's unless the density has a maximum there."], "values": {"mean_charges_e": {"Ca": 1.37, "Rh": -1.25, "In": -0.06}, "mean_basin_volumes_Å3": {"Ca": 14.4, "Rh": 24.6, "In": 24.9}}, "structure": {"cell": {"a": 4.357, "b": 10.37, "c": 7.864}, "sites": [["Ca", "4c", 0, 0.0635, 0.25], ["Rh", "4c", 0, 0.7838, 0.25], ["In", "8f", 0, 0.351, 0.0527]], "relaxed_in": "r²SCAN", "starting_structure": "a calculated one from the Alexandria database"}, "ground_state": {"method": "r²SCAN", "program": "our DFT code", "energy_above_hull_meV_per_atom": 0, "magnetic_order": "none"}, "run_times": {"this_property": ["Our DFT code, r²SCAN single point with Bader charges (8 atoms, 540 k-points): 35 s on 4 vCPUs (AMD EPYC)."]}}